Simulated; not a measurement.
{"formula": "Li2Sr2Al(PO4)3", "space_group": "P2_1/c", "property": "orbital make-up of the electronic states", "method": {"name": "r²SCAN, with Löwdin's projections of the states", "program": "our DFT code", "known_error": "In our tests on 61 crystals, our DFT code and VASP agreed within 0.05 eV on a centre and 1 point on a share nine times in ten, but another choice of orbitals often changes a share by 10 to 60% of itself, and typically moves a centre by 0.1 eV, or by 0.3 for an early metal's d and 0.7 for a metal's p."}, "notes": ["Our DFT code projects the states on free atoms' orbitals, made orthogonal by Löwdin's method, and our own script averages over energy, so counts and shares are approximate.", "A shell's centre is the mean energy of the middle 80% of its filled states, over all its element's atoms, and its marks are the means around their 10% and 90% points. Its count includes its share of the bonds, so a formally empty shell has one too.", "What a shell has below the lowest energy that is counted, as in the 2s bands of N, O and F, is left out, so its count can be short.", "Energies are from the valence-band top, and states are counted down to −12 eV. A shell may have gaps between its marks, so its centre is a mean and needn't be a level. Weight in a distant band can pull a mark far out, and the centre too.", "The shares of the highest filled and the lowest empty state are means over any states that are degenerate with them. Those within 0.3 eV can differ, since a flatter band nearby can outweigh that state.", "The empty d shell of Sr is projected on for the shares, and not for the counts.", "The d shell of Sr is wide enough to take in part of the neighbours' states, so its weight in the filled states can be too high.", "The remaining notes are on the crystal's structure and ground state.", "The gap in r²SCAN is typically 20 to 30% too narrow, by our tests."], "caution": "Some of these results are doubtful; see the notes after them.", "values": {"filled_shells": {"Al 3p": {"electrons_per_atom": 0.8, "centre_eV": -5.56, "lower_mark_eV": -8.0, "upper_mark_eV": -2.4}, "P 3p": {"electrons_per_atom": 1.1, "centre_eV": -4.77, "lower_mark_eV": -6.2, "upper_mark_eV": -2.6}, "O 2p": {"electrons_per_atom": 5.1, "centre_eV": -2.46, "lower_mark_eV": -6.0, "upper_mark_eV": -0.3}}, "shares_within_0.3_eV_of_the_valence_band_top_percent": {"O 2p": 97, "Sr 4d": 1, "the rest": 2}, "shares_within_0.3_eV_of_the_conduction_band_bottom_percent": {"Sr 4d": 13, "O 2p": 3, "Al 3p": 1, "the rest": 82}, "shares_of_the_highest_filled_state_percent": {"O 2p": 98, "Sr 4d": 1, "the rest": 1}, "shares_of_the_lowest_empty_state_percent": {"Sr 4d": 11, "O 2p": 1, "Al 3p": 1, "the rest": 87}}, "structure": {"cell": {"a": 4.936, "b": 22.103, "c": 9.812, "beta": 118.75}, "sites": [["Li", "4e", 0.1717, 0.2329, 0.4305], ["Li", "4e", 0.1802, 0.5685, 0.4029], ["Sr", "4e", 0.478, 0.6612, 0.7418], ["Sr", "4e", 0.4777, 0.1602, 0.2633], ["Al", "4e", 0.4897, 0.5093, 0.2507], ["P", "4e", 0.1262, 0.0658, 0.9028], ["P", "4e", 0.1677, 0.7272, 0.4092], ["P", "4e", 0.1764, 0.0765, 0.4349], ["O", "4e", 0.0935, 0.1266, 0.8251], ["O", "4e", 0.1283, 0.2497, 0.731], ["O", "4e", 0.1491, 0.6574, 0.416], ["O", "4e", 0.1741, 0.567, 0.1328], ["O", "4e", 0.1929, 0.5462, 0.6143], ["O", "4e", 0.1978, 0.7465, 0.0611], ["O", "4e", 0.2434, 0.1448, 0.4554], ["O", "4e", 0.2444, 0.0166, 0.8355], ["O", "4e", 0.2649, 0.0535, 0.3132], ["O", "4e", 0.3575, 0.0702, 0.0799], ["O", "4e", 0.3601, 0.0478, 0.5951], ["O", "4e", 0.454, 0.7443, 0.3941]], "relaxed_in": "r²SCAN", "starting_structure": "a measured one from the Crystallography Open Database"}, "ground_state": {"method": "r²SCAN", "program": "our DFT code", "energy_above_hull_meV_per_atom": 0, "magnetic_order": "none"}, "notes_on_the_results": {"notes": ["The rest of the states lies in shells that aren't named, such as most elements' outer s, or in no orbital, as between the atoms. At the conduction-band bottom it is so large that the named shells are a poor description. Most metals' empty p shells aren't projected on, so their neighbours' counts and shares take in part of that weight."]}, "run_times": {"this_property": ["Our DFT code, r²SCAN single point with density of states, 2 runs (80 atoms, 45 k-points, 231-point k-mesh for the density of states): 6.0 to 6.3 min each on 16 vCPUs (AMD EPYC).", "Of these, the runs added for the analysis of the shells (methods run: r²SCAN) used 1.7 vCPU-hours.", "Of these, the runs added for the analysis of the band edges (methods run: r²SCAN) used 96 vCPU-minutes.", "A calculation may also rest on runs that weren't added for it."]}}